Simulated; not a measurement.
{"formula": "Mn11Ge8", "space_group": "Pnma", "property": "Bader charges", "method": {"name": "r²SCAN, with Bader's analysis of the density", "program": "our DFT code", "known_error": "In our tests on over 100 crystals, our DFT code's and VASP's mean charges of an element differed by 0.01 e in the median, and by about 0.3 e at most, in perchlorates, where our DFT code's match a calculation with all the electrons."}, "notes": ["Sites are numbered by element in the order of the structure's list, and are given only where an element's atoms differ by 0.05 e or more.", "A Bader charge is not an oxidation state: in a salt it's usually smaller, and in an alloy it also counts how the atoms share the space.", "Our own script averages the atoms' charges, and gives any maximum of the density on a bond between two like atoms of a non-metal or metalloid to those atoms.", "Electrons between the atoms, as in an electride, count as an atom's unless the density has a maximum there.", "The remaining notes are on the crystal's structure and ground state.", "r²SCAN can give a metal moments that are too large, or that the real one lacks, and can choose the wrong order.", "r²SCAN's large moments on Mn made several metals' volumes over 5% too large in our tests."], "values": {"mean_charges_e": {"Mn": 0.5, "Ge": -0.69}, "charges_of_unlike_sites_e": {"Mn1": 0.52, "Mn2": 0.65, "Mn3": 0.48, "Mn4": 0.68, "Mn5": 0.45, "Mn6": 0.53, "Mn7": 0.64, "Mn8": 0.41, "Mn9": 0.35, "Ge1": -0.76, "Ge2": -0.77, "Ge3": -0.58, "Ge4": -0.78, "Ge5": -0.62, "Ge6": -0.74, "Ge7": -0.62}, "mean_basin_volumes_Å3": {"Mn": 11.7, "Ge": 17.4}}, "structure": {"cell": {"a": 13.231, "b": 5.074, "c": 15.958}, "sites": [["Mn", "4c", 0.044, 0.25, 0.0974], ["Mn", "4c", 0.1312, 0.25, 0.5419], ["Mn", "4c", 0.1896, 0.25, 0.2483], ["Mn", "4c", 0.2506, 0.25, 0.9708], ["Mn", "4c", 0.3639, 0.25, 0.1532], ["Mn", "4c", 0.3748, 0.25, 0.4914], ["Mn", "4c", 0.4331, 0.25, 0.6975], ["Mn", "8d", 0.0595, 0.0016, 0.3793], ["Mn", "8d", 0.1342, 0.5036, 0.8263], ["Ge", "4c", 0.0057, 0.25, 0.2473], ["Ge", "4c", 0.0492, 0.25, 0.9382], ["Ge", "4c", 0.0833, 0.25, 0.6953], ["Ge", "4c", 0.2244, 0.25, 0.403], ["Ge", "4c", 0.2967, 0.25, 0.8075], ["Ge", "4c", 0.4436, 0.25, 0.0155], ["Ge", "8d", 0.2117, 0.5049, 0.1131]], "relaxed_in": "r²SCAN", "starting_structure": "a calculated one from the Materials Project"}, "ground_state": {"method": "r²SCAN", "program": "our DFT code", "energy_above_hull_meV_per_atom": 27, "magnetic_order": "ferromagnetic"}, "run_times": {"this_property": ["Our DFT code, r²SCAN single point with Bader charges (76 atoms, 80 k-points, spin-polarised): 14 min on 32 vCPUs (AMD EPYC)."]}}